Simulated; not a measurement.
{"formula": "La3Ag9Zn2", "space_group": "Immm", "property": "relaxed structure and formation energy", "method": {"name": "r²SCAN", "program": "dft", "known_error": "On alloys and other crystals with few anions or none in our tests, it missed measured formation enthalpies by 0.05 eV per atom and volumes by 1.5% on average. Its competing phases and elements may have used any of our builds. Put on one zero, their energies agreed within 0.13 meV per atom in nine of ten, but about one magnetic run in fifty ended in another state."}, "notes": ["A learned potential took the relaxation's first steps, and DFT finished it. No distortion of lower symmetry was looked for, except any that an order of spins or orbitals brings, so the crystal may be unstable against one.", "The hull is built from a list of measured and predicted phases of these elements, in the same method. Most of those were relaxed by a learned potential and then loosely by DFT, which in a few left the potential's cell as it was.", "In our tests the cohesive energies of 22 transition metals missed by 0.4 eV per atom on average, and a compound carries its elements' errors in proportion.", "The states at the Fermi level are averaged over about 0.1 eV.", "A label such as La1 counts that element's sites, in the structure's order.", "The formation energy is relative to double hcp La, fcc Ag and hcp Zn.", "Our list of phases has no other structure of this formula, so none was compared."], "structure": {"cell": {"a": 4.649, "b": 9.846, "c": 13.246}, "sites": [["La", "2a", 0, 0, 0], ["La", "4i", 0, 0, 0.3062], ["Ag", "2d", 0.5, 0, 0.5], ["Ag", "8l", 0, 0.2791, 0.1223], ["Ag", "8l", 0, 0.3593, 0.3318], ["Zn", "4h", 0, 0.2077, 0.5]], "relaxed_in": "r²SCAN", "before_relaxation": {"source": "a calculated one from the Alexandria database", "space_group": "Immm", "cell": {"a": 4.66, "b": 9.986, "c": 13.34}, "sites": [["La", "2a", 0, 0, 0], ["La", "4i", 0, 0, 0.3047], ["Ag", "2d", 0.5, 0, 0.5], ["Ag", "8l", 0, 0.2804, 0.1245], ["Ag", "8l", 0, 0.3612, 0.3342], ["Zn", "4h", 0, 0.2013, 0.5]]}}, "values": {"formation_energy_eV_per_atom": -0.226, "energy_above_hull_meV_per_atom": 49, "cohesive_energy_eV_per_atom": 3.12, "band_gap_eV": 0.0, "states_at_fermi_level_per_eV_per_atom": 0.54, "unenhanced_sommerfeld_coefficient_mJ_per_K2_per_mol_of_atoms": 1.28, "density_g_per_cm3": 8.32, "volume_Å3_per_atom": 21.65, "magnetic_order": "none", "dimensions_of_bonding": 3, "is_polar": false, "nearest_neighbours_Å": {"Ag–Zn": 2.68, "Ag–Ag": 2.71, "La–Ag": 3.19}, "neighbours": {"La1": "12 Ag (4 at 3.19 and 8 at 3.51 Å) and 4 Zn at 3.70 Å", "La2": "14 Ag at 3.27 to 3.67 Å and 2 Zn at 3.28 Å", "Ag1": "4 Ag at 2.71 Å, 4 Zn at 3.10 Å and 4 La at 3.46 Å", "Ag2": "5 Ag (4 at 2.71 to 2.88 and 1 at 3.24 Å), 2 Zn at 2.84 Å and 4 La (1 at 3.19, 2 at 3.32 and 1 at 3.67 Å)", "Ag3": "1 Zn at 2.68 Å, 4 Ag (2 at 2.76, 1 at 2.77 and 1 at 2.88 Å) and 5 La (2 at 3.27, 2 at 3.51 and 1 at 3.55 Å)", "Zn": "8 Ag (2 at 2.68, 4 at 2.84 and 2 at 3.10 Å) and 4 La (2 at 3.28 and 2 at 3.70 Å)"}, "lowest_mixture_of_other_formulas": [{"formula": "La14Ag51", "space_group": "P-6", "share_of_atoms": 0.807, "formation_energy_eV_per_atom": -0.253, "structure_is_from": "the Materials Project"}, {"formula": "LaZn4", "space_group": "Cmcm", "share_of_atoms": 0.179, "formation_energy_eV_per_atom": -0.372, "structure_is_from": "the Materials Project"}, {"formula": "LaAg2", "space_group": "Imma", "share_of_atoms": 0.014, "formation_energy_eV_per_atom": -0.3, "structure_is_from": "the Materials Project"}], "energy_above_that_mixture_meV_per_atom": 49}, "notes_on_the_results": {"notes": ["No lower state came from starting with parallel or opposed spins."]}, "run_times": {"relaxation_and_ground_state": ["The learned potential PET-MAD, first guess at the structure, which DFT may not use (14 atoms): 15 s on 4 vCPUs (Intel Xeon).", "r²SCAN single point, 4 runs (14 atoms): from 22 s (135 k-points, light settings) to 57 s (45 k-points, spin-polarised) on 4 vCPUs (Intel Xeon), summing to 2.0 min.", "r²SCAN single point, 10 runs: from 13 s (14 atoms, 288 k-points) to 63 s (28 atoms, 72 k-points, spin-polarised, light settings) on 16 vCPUs, summing to 4.2 min.", "r²SCAN relaxation (14 atoms, 135 k-points, 5 steps): 22 s on 16 vCPUs (Intel Xeon).", "r²SCAN single point with band energies (14 atoms, 144 k-points, bands at 148 k-points): 41 s on 16 vCPUs (Intel Xeon).", "Together these used 94 vCPU-minutes."]}}